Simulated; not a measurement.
{"material": "amorphous Ti₀.₇Ba₀.₃O₁.₇ on 4H-SiC", "family": "amorphous insulators on GaN and silicon carbide", "design": {"channel": "4H-SiC", "host": "Ti", "guest": "Ba", "share": 0.3, "nitrogen": 0}, "what": "one periodic stack of amorphous Ti₀.₇Ba₀.₃O₁.₇ and 4H-SiC(0001), with two interfaces", "formula": "Ba10Ti24C120H24O70Si120", "method": "Quenched from the melt with the learned potential PET-MAD, and partly relaxed in r²SCAN with the channel's inner planes held. The barriers use this stack's line-up, HSE06 edges for the channel, and dielectric-dependent PBE0 edges for the vibrating glass. The channel is two mirrored halves, whose backs are capped with hydrogen and face each other across a gap.", "check_against_measurements": {"summary": "Barriers for holes were compared with 18 photoemission values from three groups, mostly of simple oxides on GaN. A change of insulator within one group's values was 0.63 eV off, against 1.03 eV for predicting no change, but among the metal oxides alone it was hardly better than predicting no change. Barriers for electrons failed the same check (1.6 eV off, no better than no change), and oxynitrides, the interface's own dipole and the other properties are unchecked.", "properties": {"barrier for holes": {"bar": "missed, with an error in a change of 0.63 eV, where 0.5 was allowed and predicting no change gives 1.03", "least_change_taken_as_resolved": "0.65 eV"}}, "failed": {"barrier for electrons": "an error in a change of 1.63 eV, against a bar of 0.50 and 1.60 for predicting no change"}}, "known_limit": "Against 12 measured cases on GaN and SiC, ten of this method's conduction edges were within about 0.8 eV, as often high as low. MgO's was about 3 eV too low, and that of an oxide of Al and Ti 1.5 eV too high. So a change in the barrier for electrons between insulators was no better than predicting none.", "caveats": ["By our own rule, a cell is partly crystallised if its cations' strongest Bragg peak is over half a perfect crystal's. Glassy ones have 0.15 to 0.4 of it, and some lie between.", "The hybrid's gaps of these glasses can miss those of real films by about 2 eV either way. Silica's is 9.9 eV against a measured 8.9 (Afanas'ev and Stesmans, 2000), and MgO's barriers on GaN are 2.3 eV for holes and 0.1 for electrons, against a measured 1.2 and 2.8 (Supardan and colleagues, 2019)."], "quench_ps": 13.8, "partly_crystallised": false, "strongest_bragg_peak_of_the_cations": 0.292, "barriers_ev": {"electrons": -0.003, "holes": 2.255}, "r2scan_gap_at_one_k_point_ev": 1.757, "largest_force_left_ev_angstrom": 0.12, "structure_from_learned_potential": {"lattice_angstrom": [[9.228, 5.328, 0.0], [-9.228, 5.328, 0.0], [0.0, 0.0, 45.837]], "sites_fractional": [["Si", 0.9992, 0.5037, 0.5967], ["Si", 0.1662, 0.8401, 0.5978], ["Si", 0.9964, 0.0019, 0.5961], ["Si", 0.1654, 0.3353, 0.5975], ["Si", 0.3314, 0.6801, 0.5991], ["Si", 0.3321, 0.1708, 0.5974], ["Si", 0.5083, 0.506, 0.5994], ["Si", 0.6635, 0.8358, 0.5993], ["Si", 0.4988, 0.0056, 0.5985], ["Si", 0.6664, 0.3404, 0.5982], ["Si", 0.8342, 0.6678, 0.5956], ["Si", 0.8358, 0.1769, 0.6009], ["C", 0.1649, 0.6725, 0.584], ["C", 0.3333, 0.0049, 0.5841], ["C", 0.1655, 0.1691, 0.5834], ["C", 0.3361, 0.508, 0.5873], ["C", 0.4989, 0.8393, 0.5844], ["C", 0.4985, 0.3365, 0.5843], ["C", 0.6682, 0.6713, 0.5838], ["C", 0.8309, 0.0062, 0.5854], ["C", 0.6671, 0.1717, 0.586], ["C", 0.8325, 0.5013, 0.5828], ["C", 0.9999, 0.8369, 0.5835], ["C", 0.0005, 0.3368, 0.5841], ["Si", 0.1666, 0.6678, 0.5429], ["Si", 0.3335, 0.0008, 0.543], ["Si", 0.1665, 0.167, 0.5426], ["Si", 0.3342, 0.502, 0.5441], ["Si", 0.4997, 0.8344, 0.5433], ["Si", 0.4998, 0.3339, 0.5431], ["Si", 0.6665, 0.6673, 0.543], ["Si", 0.8325, 0.0015, 0.5436], ["Si", 0.667, 0.1673, 0.5438], ["Si", 0.8328, 0.4997, 0.5424], ["Si", 0.0001, 0.8338, 0.5425], ["Si", 0.9996, 0.3331, 0.5431], ["C", 0.1667, 0.5, 0.5293], ["C", 0.3333, 0.8333, 0.5293], ["C", 0.1667, 1.0, 0.5293], ["C", 0.3333, 0.3333, 0.5293], ["C", 0.5, 0.6667, 0.5293], ["C", 0.5, 0.1667, 0.5293], ["C", 0.6667, 0.5, 0.5293], ["C", 0.8333, 0.8333, 0.5293], ["C", 0.6667, 1.0, 0.5293], ["C", 0.8333, 0.3333, 0.5293], ["C", 0.0, 0.6667, 0.5293], ["C", 0.0, 0.1667, 0.5293], ["Si", 0.1667, 0.5, 0.488], ["Si", 0.3333, 0.8333, 0.488], ["Si", 0.1667, 1.0, 0.488], ["Si", 0.3333, 0.3333, 0.488], ["Si", 0.5, 0.6667, 0.488], ["Si", 0.5, 0.1667, 0.488], ["Si", 0.6667, 0.5, 0.488], ["Si", 0.8333, 0.8333, 0.488], ["Si", 0.6667, 1.0, 0.488], ["Si", 0.8333, 0.3333, 0.488], ["Si", 0.0, 0.6667, 0.488], ["Si", 0.0, 0.1667, 0.488], ["C", 0.1667, 0.6667, 0.4742], ["C", 0.3333, 0.0, 0.4742], ["C", 0.1667, 0.1667, 0.4742], ["C", 0.3333, 0.5, 0.4742], ["C", 0.5, 0.8333, 0.4742], ["C", 0.5, 0.3333, 0.4742], ["C", 0.6667, 0.6667, 0.4742], ["C", 0.8333, 0.0, 0.4742], ["C", 0.6667, 0.1667, 0.4742], ["C", 0.8333, 0.5, 0.4742], ["C", 0.0, 0.8333, 0.4742], ["C", 0.0, 0.3333, 0.4742], ["Si", 0.1667, 0.6667, 0.4331], ["Si", 0.3333, 0.0, 0.4331], ["Si", 0.1667, 0.1667, 0.4331], ["Si", 0.3333, 0.5, 0.4331], ["Si", 0.5, 0.8333, 0.4331], ["Si", 0.5, 0.3333, 0.4331], ["Si", 0.6667, 0.6667, 0.4331], ["Si", 0.8333, 0.0, 0.4331], ["Si", 0.6667, 0.1667, 0.4331], ["Si", 0.8333, 0.5, 0.4331], ["Si", 0.0, 0.8333, 0.4331], ["Si", 0.0, 0.3333, 0.4331], ["C", 1.0, 0.5, 0.4195], ["C", 0.1667, 0.8333, 0.4195], ["C", 0.0, 0.0, 0.4195], ["C", 0.1667, 0.3333, 0.4195], ["C", 0.3333, 0.6667, 0.4195], ["C", 0.3333, 0.1667, 0.4195], ["C", 0.5, 0.5, 0.4195], ["C", 0.6667, 0.8333, 0.4195], ["C", 0.5, 1.0, 0.4195], ["C", 0.6667, 0.3333, 0.4195], ["C", 0.8333, 0.6667, 0.4195], ["C", 0.8333, 0.1667, 0.4195], ["Si", 1.0, 0.5, 0.3781], ["Si", 0.1667, 0.8333, 0.3781], ["Si", 0.0, 0.0, 0.3781], ["Si", 0.1667, 0.3333, 0.3781], ["Si", 0.3333, 0.6667, 0.3781], ["Si", 0.3333, 0.1667, 0.3781], ["Si", 0.5, 0.5, 0.3781], ["Si", 0.6667, 0.8333, 0.3781], ["Si", 0.5, 1.0, 0.3781], ["Si", 0.6667, 0.3333, 0.3781], ["Si", 0.8333, 0.6667, 0.3781], ["Si", 0.8333, 0.1667, 0.3781], ["C", 0.1667, 0.6667, 0.3644], ["C", 0.3333, 0.0, 0.3644], ["C", 0.1667, 0.1667, 0.3644], ["C", 0.3333, 0.5, 0.3644], ["C", 0.5, 0.8333, 0.3644], ["C", 0.5, 0.3333, 0.3644], ["C", 0.6667, 0.6667, 0.3644], ["C", 0.8333, 0.0, 0.3644], ["C", 0.6667, 0.1667, 0.3644], ["C", 0.8333, 0.5, 0.3644], ["C", 0.0, 0.8333, 0.3644], ["C", 0.0, 0.3333, 0.3644], ["H", 0.1667, 0.6667, 0.341], ["H", 0.3333, 0.0, 0.341], ["H", 0.1667, 0.1667, 0.341], ["H", 0.3333, 0.5, 0.341], ["H", 0.5, 0.8333, 0.341], ["H", 0.5, 0.3333, 0.341], ["H", 0.6667, 0.6667, 0.341], ["H", 0.8333, 0.0, 0.341], ["H", 0.6667, 0.1667, 0.341], ["H", 0.8333, 0.5, 0.341], ["H", 0.0, 0.8333, 0.341], ["H", 0.0, 0.3333, 0.341], ["Si", 0.0008, 0.497, 0.0004], ["Si", 0.165, 0.833, 0.9997], ["Si", 0.9986, 0.0028, 0.9993], ["Si", 0.1644, 0.3327, 0.9995], ["Si", 0.3365, 0.6676, 0.9988], ["Si", 0.3288, 0.1684, 0.9995], ["Si", 0.4949, 0.494, 0.9978], ["Si", 0.6688, 0.8308, 0.9984], ["Si", 0.4988, 0.0014, 0.997], ["Si", 0.6632, 0.3334, 0.9976], ["Si", 0.8318, 0.6658, 0.0092], ["Si", 0.8293, 0.1646, 0.0006], ["C", 0.1664, 0.6661, 0.0131], ["C", 0.3306, 0.9996, 0.0125], ["C", 0.1632, 0.1665, 0.0143], ["C", 0.3319, 0.4996, 0.013], ["C", 0.5019, 0.8344, 0.0123], ["C", 0.4981, 0.3316, 0.0134], ["C", 0.6634, 0.6628, 0.0141], ["C", 0.832, 0.9988, 0.0135], ["C", 0.6641, 0.1675, 0.013], ["C", 0.8342, 0.4988, 0.0133], ["C", 0.9992, 0.8352, 0.0136], ["C", 0.9977, 0.332, 0.014], ["Si", 0.1675, 0.6666, 0.0546], ["Si", 0.3337, 0.0002, 0.0541], ["Si", 0.1662, 0.1672, 0.0549], ["Si", 0.3331, 0.4997, 0.0543], ["Si", 0.5005, 0.8341, 0.0539], ["Si", 0.4992, 0.3325, 0.0543], ["Si", 0.6648, 0.6658, 0.0556], ["Si", 0.833, 0.0002, 0.0546], ["Si", 0.6651, 0.1663, 0.0542], ["Si", 0.8331, 0.4983, 0.0556], ["Si", 0.0011, 0.8351, 0.0557], ["Si", 1.0, 0.3331, 0.055], ["C", 0.1667, 0.5, 0.0685], ["C", 0.3333, 0.8333, 0.0685], ["C", 0.1667, 1.0, 0.0685], ["C", 0.3333, 0.3333, 0.0685], ["C", 0.5, 0.6667, 0.0685], ["C", 0.5, 0.1667, 0.0685], ["C", 0.6667, 0.5, 0.0685], ["C", 0.8333, 0.8333, 0.0685], ["C", 0.6667, 1.0, 0.0685], ["C", 0.8333, 0.3333, 0.0685], ["C", 0.0, 0.6667, 0.0685], ["C", 0.0, 0.1667, 0.0685], ["Si", 0.1667, 0.5, 0.1099], ["Si", 0.3333, 0.8333, 0.1099], ["Si", 0.1667, 1.0, 0.1099], ["Si", 0.3333, 0.3333, 0.1099], ["Si", 0.5, 0.6667, 0.1099], ["Si", 0.5, 0.1667, 0.1099], ["Si", 0.6667, 0.5, 0.1099], ["Si", 0.8333, 0.8333, 0.1099], ["Si", 0.6667, 1.0, 0.1099], ["Si", 0.8333, 0.3333, 0.1099], ["Si", 0.0, 0.6667, 0.1099], ["Si", 0.0, 0.1667, 0.1099], ["C", 0.1667, 0.6667, 0.1236], ["C", 0.3333, 0.0, 0.1236], ["C", 0.1667, 0.1667, 0.1236], ["C", 0.3333, 0.5, 0.1236], ["C", 0.5, 0.8333, 0.1236], ["C", 0.5, 0.3333, 0.1236], ["C", 0.6667, 0.6667, 0.1236], ["C", 0.8333, 0.0, 0.1236], ["C", 0.6667, 0.1667, 0.1236], ["C", 0.8333, 0.5, 0.1236], ["C", 0.0, 0.8333, 0.1236], ["C", 0.0, 0.3333, 0.1236], ["Si", 0.1667, 0.6667, 0.1648], ["Si", 0.3333, 0.0, 0.1648], ["Si", 0.1667, 0.1667, 0.1648], ["Si", 0.3333, 0.5, 0.1648], ["Si", 0.5, 0.8333, 0.1648], ["Si", 0.5, 0.3333, 0.1648], ["Si", 0.6667, 0.6667, 0.1648], ["Si", 0.8333, 0.0, 0.1648], ["Si", 0.6667, 0.1667, 0.1648], ["Si", 0.8333, 0.5, 0.1648], ["Si", 0.0, 0.8333, 0.1648], ["Si", 0.0, 0.3333, 0.1648], ["C", 1.0, 0.5, 0.1784], ["C", 0.1667, 0.8333, 0.1784], ["C", 0.0, 0.0, 0.1784], ["C", 0.1667, 0.3333, 0.1784], ["C", 0.3333, 0.6667, 0.1784], ["C", 0.3333, 0.1667, 0.1784], ["C", 0.5, 0.5, 0.1784], ["C", 0.6667, 0.8333, 0.1784], ["C", 0.5, 1.0, 0.1784], ["C", 0.6667, 0.3333, 0.1784], ["C", 0.8333, 0.6667, 0.1784], ["C", 0.8333, 0.1667, 0.1784], ["Si", 1.0, 0.5, 0.2197], ["Si", 0.1667, 0.8333, 0.2197], ["Si", 0.0, 0.0, 0.2197], ["Si", 0.1667, 0.3333, 0.2197], ["Si", 0.3333, 0.6667, 0.2197], ["Si", 0.3333, 0.1667, 0.2197], ["Si", 0.5, 0.5, 0.2197], ["Si", 0.6667, 0.8333, 0.2197], ["Si", 0.5, 1.0, 0.2197], ["Si", 0.6667, 0.3333, 0.2197], ["Si", 0.8333, 0.6667, 0.2197], ["Si", 0.8333, 0.1667, 0.2197], ["C", 0.1667, 0.6667, 0.2335], ["C", 0.3333, 0.0, 0.2335], ["C", 0.1667, 0.1667, 0.2335], ["C", 0.3333, 0.5, 0.2335], ["C", 0.5, 0.8333, 0.2335], ["C", 0.5, 0.3333, 0.2335], ["C", 0.6667, 0.6667, 0.2335], ["C", 0.8333, 0.0, 0.2335], ["C", 0.6667, 0.1667, 0.2335], ["C", 0.8333, 0.5, 0.2335], ["C", 0.0, 0.8333, 0.2335], ["C", 0.0, 0.3333, 0.2335], ["H", 0.1667, 0.6667, 0.2568], ["H", 0.3333, 0.0, 0.2568], ["H", 0.1667, 0.1667, 0.2568], ["H", 0.3333, 0.5, 0.2568], ["H", 0.5, 0.8333, 0.2568], ["H", 0.5, 0.3333, 0.2568], ["H", 0.6667, 0.6667, 0.2568], ["H", 0.8333, 0.0, 0.2568], ["H", 0.6667, 0.1667, 0.2568], ["H", 0.8333, 0.5, 0.2568], ["H", 0.0, 0.8333, 0.2568], ["H", 0.0, 0.3333, 0.2568], ["Ti", 0.0821, 0.7611, 0.7167], ["O", 0.3219, 0.7119, 0.6345], ["Ti", 0.2727, 0.5865, 0.756], ["O", 0.042, 0.1581, 0.7318], ["O", 0.8292, 0.2835, 0.9108], ["Ba", 0.1078, 0.8691, 0.8835], ["Ba", 0.7559, 0.9735, 0.6771], ["O", 0.6811, 0.3301, 0.8403], ["O", 0.8459, 0.6617, 0.6312], ["O", 0.0998, 0.849, 0.8134], ["Ti", 0.0854, 0.3415, 0.7112], ["Ti", 0.8757, 0.7861, 0.8241], ["O", 0.6335, 0.6571, 0.745], ["O", 0.831, 0.1656, 0.9649], ["Ba", 0.7186, 0.6101, 0.935], ["Ba", 0.3894, 0.5699, 0.6699], ["O", 0.9988, 0.9964, 0.6323], ["O", 0.4512, 0.9468, 0.8145], ["O", 0.2809, 0.9236, 0.6948], ["O", 0.4376, 0.778, 0.7503], ["O", 0.802, 0.5622, 0.7986], ["Ti", 0.0959, 0.9457, 0.7771], ["Ba", 0.7911, 0.3198, 0.7442], ["Ti", 0.5011, 0.4602, 0.7293], ["O", 0.8891, 0.657, 0.8523], ["O", 0.4768, 0.0033, 0.6348], ["Ba", 0.65, 0.8767, 0.7849], ["O", 0.1349, 0.666, 0.911], ["O", 0.5611, 0.4696, 0.6925], ["O", 0.1486, 0.322, 0.9641], ["Ti", 0.193, 0.5322, 0.8229], ["O", 0.3204, 0.5332, 0.791], ["Ti", 0.4583, 0.8913, 0.8572], ["Ba", 0.9488, 0.2002, 0.8623], ["O", 0.2706, 0.7202, 0.8395], ["O", 0.7413, 0.1639, 0.7938], ["O", 0.6768, 0.355, 0.9631], ["O", 0.2088, 0.7068, 0.7279], ["O", 0.6503, 0.8294, 0.6338], ["Ti", 0.1642, 0.1624, 0.6526], ["O", 0.0712, 0.0027, 0.6813], ["O", 0.8816, 0.8295, 0.7815], ["O", 0.9445, 0.9526, 0.8403], ["Ti", 0.163, 0.1154, 0.7165], ["O", 0.3163, 0.1697, 0.6337], ["O", 0.6847, 0.818, 0.9642], ["O", 0.1713, 0.8538, 0.6338], ["O", 0.0211, 0.2038, 0.9174], ["O", 0.7954, 0.7342, 0.6777], ["Ti", 0.6398, 0.7089, 0.8707], ["O", 0.2102, 0.2711, 0.6875], ["O", 0.6735, 0.7147, 0.8287], ["O", 0.622, 0.4245, 0.7533], ["O", 0.21, 0.1282, 0.7813], ["Ti", 0.2516, 0.8185, 0.8046], ["O", 0.5111, 0.7771, 0.8773], ["Ti", 0.3998, 0.1356, 0.7627], ["O", 0.8445, 0.2003, 0.6368], ["Ti", 0.617, 0.1508, 0.8194], ["O", 0.0061, 0.4917, 0.9635], ["O", 0.3394, 0.4941, 0.7285], ["O", 0.5374, 0.5097, 0.6345], ["O", 0.9909, 0.4496, 0.8288], ["O", 0.1722, 0.6497, 0.7863], ["O", 0.1083, 0.4685, 0.6812], ["Ti", 0.948, 0.302, 0.9379], ["Ti", 0.9624, 0.8132, 0.6599], ["O", 0.2727, 0.9329, 0.7699], ["O", 0.0308, 0.712, 0.68], ["O", 0.9941, 0.4966, 0.6318], ["O", 0.0093, 0.0024, 0.9637], ["Ti", 0.6947, 0.5085, 0.6603], ["O", 0.804, 0.4402, 0.6803], ["O", 0.3112, 0.1755, 0.9645], ["O", 0.3265, 0.6716, 0.963], ["O", 0.4999, 0.4982, 0.9634], ["O", 0.1581, 0.3131, 0.6332], ["O", 0.7771, 0.8122, 0.8962], ["O", 0.65, 0.0524, 0.8507], ["Ti", 0.7716, 0.6248, 0.7613], ["O", 0.1437, 0.8149, 0.9641], ["O", 0.4951, 0.2075, 0.7957], ["O", 0.3932, 0.9704, 0.8813], ["Ba", 0.4501, 0.4055, 0.827], ["O", 0.0792, 0.4318, 0.744], ["Ti", 0.8464, 0.4945, 0.8312], ["Ti", 0.1447, 0.1565, 0.9411], ["Ba", 0.6526, 0.9535, 0.9247], ["O", 0.0872, 0.9274, 0.7352], ["O", 0.3583, 0.2358, 0.7327], ["Ti", 0.1645, 0.6684, 0.9471], ["O", 0.9129, 0.636, 0.7383], ["O", 0.8942, 0.2447, 0.6979], ["O", 0.5666, 0.5274, 0.881], ["O", 0.506, 0.0736, 0.7388], ["O", 0.4986, 0.0086, 0.9621], ["O", 0.2143, 0.113, 0.9106], ["O", 0.4674, 0.8511, 0.688], ["Ba", 0.4908, 0.1942, 0.9236], ["Ti", 0.3994, 0.8852, 0.7221], ["O", 0.6709, 0.3627, 0.6334], ["Ti", 0.3337, 0.87, 0.6575], ["Ti", 0.9228, 0.3788, 0.6638], ["O", 0.216, 0.4092, 0.8437]]}, "structure_after_r2scan": {"lattice_angstrom": [[9.228, 5.328, 0.0], [-9.228, 5.328, 0.0], [0.0, 0.0, 45.837]], "sites_fractional": [["Si", 0.0012, 0.5015, 0.5967], ["Si", 0.1688, 0.8369, 0.5977], ["Si", 0.9976, 0.9999, 0.5969], ["Si", 0.1667, 0.3326, 0.5977], ["Si", 0.3327, 0.6749, 0.5987], ["Si", 0.3341, 0.1683, 0.5967], ["Si", 0.5094, 0.5017, 0.5989], ["Si", 0.6634, 0.8309, 0.5991], ["Si", 0.4999, 0.0014, 0.598], ["Si", 0.6654, 0.3335, 0.5969], ["Si", 0.8336, 0.6645, 0.597], ["Si", 0.8375, 0.1747, 0.6002], ["C", 0.1664, 0.6696, 0.5839], ["C", 0.3347, 0.0023, 0.584], ["C", 0.1661, 0.1663, 0.5835], ["C", 0.3372, 0.5044, 0.5872], ["C", 0.4998, 0.8357, 0.5842], ["C", 0.4995, 0.3334, 0.5835], ["C", 0.6695, 0.6682, 0.5839], ["C", 0.8319, 0.003, 0.5857], ["C", 0.6679, 0.1674, 0.5853], ["C", 0.8331, 0.4992, 0.5834], ["C", 0.0002, 0.8336, 0.5846], ["C", 0.0024, 0.3351, 0.584], ["Si", 0.1669, 0.6674, 0.5429], ["Si", 0.3337, 0.0002, 0.5428], ["Si", 0.1663, 0.1664, 0.5426], ["Si", 0.3344, 0.5013, 0.544], ["Si", 0.4998, 0.8337, 0.5432], ["Si", 0.4999, 0.3334, 0.5427], ["Si", 0.6671, 0.6668, 0.5431], ["Si", 0.8327, 0.0009, 0.5437], ["Si", 0.667, 0.1662, 0.5434], ["Si", 0.833, 0.4997, 0.5426], ["Si", 0.9999, 0.833, 0.543], ["Si", 0.0, 0.3329, 0.543], ["C", 0.1667, 0.5, 0.5293], ["C", 0.3333, 0.8333, 0.5293], ["C", 0.1667, 1.0, 0.5293], ["C", 0.3333, 0.3333, 0.5293], ["C", 0.5, 0.6667, 0.5293], ["C", 0.5, 0.1667, 0.5293], ["C", 0.6667, 0.5, 0.5293], ["C", 0.8333, 0.8333, 0.5293], ["C", 0.6667, 1.0, 0.5293], ["C", 0.8333, 0.3333, 0.5293], ["C", 0.0, 0.6667, 0.5293], ["C", 0.0, 0.1667, 0.5293], ["Si", 0.1667, 0.5, 0.488], ["Si", 0.3333, 0.8333, 0.488], ["Si", 0.1667, 1.0, 0.488], ["Si", 0.3333, 0.3333, 0.488], ["Si", 0.5, 0.6667, 0.488], ["Si", 0.5, 0.1667, 0.488], ["Si", 0.6667, 0.5, 0.488], ["Si", 0.8333, 0.8333, 0.488], ["Si", 0.6667, 1.0, 0.488], ["Si", 0.8333, 0.3333, 0.488], ["Si", 0.0, 0.6667, 0.488], ["Si", 0.0, 0.1667, 0.488], ["C", 0.1667, 0.6667, 0.4742], ["C", 0.3333, 0.0, 0.4742], ["C", 0.1667, 0.1667, 0.4742], ["C", 0.3333, 0.5, 0.4742], ["C", 0.5, 0.8333, 0.4742], ["C", 0.5, 0.3333, 0.4742], ["C", 0.6667, 0.6667, 0.4742], ["C", 0.8333, 0.0, 0.4742], ["C", 0.6667, 0.1667, 0.4742], ["C", 0.8333, 0.5, 0.4742], ["C", 0.0, 0.8333, 0.4742], ["C", 0.0, 0.3333, 0.4742], ["Si", 0.1667, 0.6667, 0.4331], ["Si", 0.3333, 0.0, 0.4331], ["Si", 0.1667, 0.1667, 0.4331], ["Si", 0.3333, 0.5, 0.4331], ["Si", 0.5, 0.8333, 0.4331], ["Si", 0.5, 0.3333, 0.4331], ["Si", 0.6667, 0.6667, 0.4331], ["Si", 0.8333, 0.0, 0.4331], ["Si", 0.6667, 0.1667, 0.4331], ["Si", 0.8333, 0.5, 0.4331], ["Si", 0.0, 0.8333, 0.4331], ["Si", 0.0, 0.3333, 0.4331], ["C", 1.0, 0.5, 0.4195], ["C", 0.1667, 0.8333, 0.4195], ["C", 0.0, 0.0, 0.4195], ["C", 0.1667, 0.3333, 0.4195], ["C", 0.3333, 0.6667, 0.4195], ["C", 0.3333, 0.1667, 0.4195], ["C", 0.5, 0.5, 0.4195], ["C", 0.6667, 0.8333, 0.4195], ["C", 0.5, 1.0, 0.4195], ["C", 0.6667, 0.3333, 0.4195], ["C", 0.8333, 0.6667, 0.4195], ["C", 0.8333, 0.1667, 0.4195], ["Si", 1.0, 0.5, 0.3781], ["Si", 0.1667, 0.8333, 0.3781], ["Si", 0.0, 0.0, 0.3781], ["Si", 0.1667, 0.3333, 0.3781], ["Si", 0.3333, 0.6667, 0.3781], ["Si", 0.3333, 0.1667, 0.3781], ["Si", 0.5, 0.5, 0.3781], ["Si", 0.6667, 0.8333, 0.3781], ["Si", 0.5, 1.0, 0.3781], ["Si", 0.6667, 0.3333, 0.3781], ["Si", 0.8333, 0.6667, 0.3781], ["Si", 0.8333, 0.1667, 0.3781], ["C", 0.1667, 0.6667, 0.3644], ["C", 0.3333, 0.0, 0.3644], ["C", 0.1667, 0.1667, 0.3644], ["C", 0.3333, 0.5, 0.3644], ["C", 0.5, 0.8333, 0.3644], ["C", 0.5, 0.3333, 0.3644], ["C", 0.6667, 0.6667, 0.3644], ["C", 0.8333, 0.0, 0.3644], ["C", 0.6667, 0.1667, 0.3644], ["C", 0.8333, 0.5, 0.3644], ["C", 0.0, 0.8333, 0.3644], ["C", 0.0, 0.3333, 0.3644], ["H", 0.1667, 0.6667, 0.341], ["H", 0.3333, 0.0, 0.341], ["H", 0.1667, 0.1667, 0.341], ["H", 0.3333, 0.5, 0.341], ["H", 0.5, 0.8333, 0.341], ["H", 0.5, 0.3333, 0.341], ["H", 0.6667, 0.6667, 0.341], ["H", 0.8333, 0.0, 0.341], ["H", 0.6667, 0.1667, 0.341], ["H", 0.8333, 0.5, 0.341], ["H", 0.0, 0.8333, 0.341], ["H", 0.0, 0.3333, 0.341], ["Si", 0.0003, 0.4947, 0.0006], ["Si", 0.1653, 0.8315, 0.9996], ["Si", 0.9993, 0.0015, 0.9995], ["Si", 0.165, 0.3312, 0.9996], ["Si", 0.3377, 0.6661, 0.9993], ["Si", 0.3298, 0.167, 0.9998], ["Si", 0.495, 0.4927, 0.9982], ["Si", 0.6695, 0.8296, 0.9988], ["Si", 0.5001, 0.9996, 0.9971], ["Si", 0.663, 0.3314, 0.9981], ["Si", 0.8325, 0.6653, 0.0093], ["Si", 0.8299, 0.1631, 0.0006], ["C", 0.1667, 0.6647, 0.0131], ["C", 0.3315, 0.9983, 0.0123], ["C", 0.1643, 0.1655, 0.0143], ["C", 0.3321, 0.4982, 0.0131], ["C", 0.5026, 0.8332, 0.0124], ["C", 0.4982, 0.3302, 0.0136], ["C", 0.6637, 0.6615, 0.0142], ["C", 0.8327, 0.9979, 0.0136], ["C", 0.6648, 0.1659, 0.013], ["C", 0.8342, 0.4978, 0.0133], ["C", 0.0003, 0.8343, 0.0136], ["C", 0.998, 0.3302, 0.014], ["Si", 0.1674, 0.6663, 0.0546], ["Si", 0.3338, 0.9998, 0.054], ["Si", 0.1662, 0.167, 0.0549], ["Si", 0.3329, 0.4991, 0.0543], ["Si", 0.5008, 0.834, 0.0539], ["Si", 0.499, 0.332, 0.0543], ["Si", 0.6649, 0.6654, 0.0556], ["Si", 0.8331, 0.0001, 0.0546], ["Si", 0.6651, 0.1659, 0.0542], ["Si", 0.833, 0.4984, 0.0557], ["Si", 0.001, 0.8348, 0.0558], ["Si", 0.0001, 0.3327, 0.0549], ["C", 0.1667, 0.5, 0.0685], ["C", 0.3333, 0.8333, 0.0685], ["C", 0.1667, 1.0, 0.0685], ["C", 0.3333, 0.3333, 0.0685], ["C", 0.5, 0.6667, 0.0685], ["C", 0.5, 0.1667, 0.0685], ["C", 0.6667, 0.5, 0.0685], ["C", 0.8333, 0.8333, 0.0685], ["C", 0.6667, 1.0, 0.0685], ["C", 0.8333, 0.3333, 0.0685], ["C", 0.0, 0.6667, 0.0685], ["C", 0.0, 0.1667, 0.0685], ["Si", 0.1667, 0.5, 0.1099], ["Si", 0.3333, 0.8333, 0.1099], ["Si", 0.1667, 1.0, 0.1099], ["Si", 0.3333, 0.3333, 0.1099], ["Si", 0.5, 0.6667, 0.1099], ["Si", 0.5, 0.1667, 0.1099], ["Si", 0.6667, 0.5, 0.1099], ["Si", 0.8333, 0.8333, 0.1099], ["Si", 0.6667, 1.0, 0.1099], ["Si", 0.8333, 0.3333, 0.1099], ["Si", 0.0, 0.6667, 0.1099], ["Si", 0.0, 0.1667, 0.1099], ["C", 0.1667, 0.6667, 0.1236], ["C", 0.3333, 0.0, 0.1236], ["C", 0.1667, 0.1667, 0.1236], ["C", 0.3333, 0.5, 0.1236], ["C", 0.5, 0.8333, 0.1236], ["C", 0.5, 0.3333, 0.1236], ["C", 0.6667, 0.6667, 0.1236], ["C", 0.8333, 0.0, 0.1236], ["C", 0.6667, 0.1667, 0.1236], ["C", 0.8333, 0.5, 0.1236], ["C", 0.0, 0.8333, 0.1236], ["C", 0.0, 0.3333, 0.1236], ["Si", 0.1667, 0.6667, 0.1648], ["Si", 0.3333, 0.0, 0.1648], ["Si", 0.1667, 0.1667, 0.1648], ["Si", 0.3333, 0.5, 0.1648], ["Si", 0.5, 0.8333, 0.1648], ["Si", 0.5, 0.3333, 0.1648], ["Si", 0.6667, 0.6667, 0.1648], ["Si", 0.8333, 0.0, 0.1648], ["Si", 0.6667, 0.1667, 0.1648], ["Si", 0.8333, 0.5, 0.1648], ["Si", 0.0, 0.8333, 0.1648], ["Si", 0.0, 0.3333, 0.1648], ["C", 1.0, 0.5, 0.1784], ["C", 0.1667, 0.8333, 0.1784], ["C", 0.0, 0.0, 0.1784], ["C", 0.1667, 0.3333, 0.1784], ["C", 0.3333, 0.6667, 0.1784], ["C", 0.3333, 0.1667, 0.1784], ["C", 0.5, 0.5, 0.1784], ["C", 0.6667, 0.8333, 0.1784], ["C", 0.5, 1.0, 0.1784], ["C", 0.6667, 0.3333, 0.1784], ["C", 0.8333, 0.6667, 0.1784], ["C", 0.8333, 0.1667, 0.1784], ["Si", 1.0, 0.5, 0.2197], ["Si", 0.1667, 0.8333, 0.2197], ["Si", 0.0, 0.0, 0.2197], ["Si", 0.1667, 0.3333, 0.2197], ["Si", 0.3333, 0.6667, 0.2197], ["Si", 0.3333, 0.1667, 0.2197], ["Si", 0.5, 0.5, 0.2197], ["Si", 0.6667, 0.8333, 0.2197], ["Si", 0.5, 1.0, 0.2197], ["Si", 0.6667, 0.3333, 0.2197], ["Si", 0.8333, 0.6667, 0.2197], ["Si", 0.8333, 0.1667, 0.2197], ["C", 0.1667, 0.6667, 0.2335], ["C", 0.3333, 0.0, 0.2335], ["C", 0.1667, 0.1667, 0.2335], ["C", 0.3333, 0.5, 0.2335], ["C", 0.5, 0.8333, 0.2335], ["C", 0.5, 0.3333, 0.2335], ["C", 0.6667, 0.6667, 0.2335], ["C", 0.8333, 0.0, 0.2335], ["C", 0.6667, 0.1667, 0.2335], ["C", 0.8333, 0.5, 0.2335], ["C", 0.0, 0.8333, 0.2335], ["C", 0.0, 0.3333, 0.2335], ["H", 0.1667, 0.6667, 0.2568], ["H", 0.3333, 0.0, 0.2568], ["H", 0.1667, 0.1667, 0.2568], ["H", 0.3333, 0.5, 0.2568], ["H", 0.5, 0.8333, 0.2568], ["H", 0.5, 0.3333, 0.2568], ["H", 0.6667, 0.6667, 0.2568], ["H", 0.8333, 0.0, 0.2568], ["H", 0.6667, 0.1667, 0.2568], ["H", 0.8333, 0.5, 0.2568], ["H", 0.0, 0.8333, 0.2568], ["H", 0.0, 0.3333, 0.2568], ["Ti", 0.1008, 0.7527, 0.7158], ["O", 0.325, 0.7023, 0.6344], ["Ti", 0.2941, 0.5755, 0.7552], ["O", 0.0611, 0.1499, 0.7314], ["O", 0.8273, 0.2756, 0.9114], ["Ba", 0.1143, 0.8581, 0.8862], ["Ba", 0.7539, 0.9799, 0.6742], ["O", 0.7043, 0.3133, 0.8396], ["O", 0.8393, 0.6547, 0.6335], ["O", 0.1209, 0.8299, 0.813], ["Ti", 0.0984, 0.3304, 0.7101], ["Ti", 0.9, 0.7678, 0.8246], ["O", 0.653, 0.6418, 0.7469], ["O", 0.8315, 0.1619, 0.9648], ["Ba", 0.7231, 0.6034, 0.9376], ["Ba", 0.4061, 0.568, 0.6698], ["O", 0.0035, 0.9982, 0.6333], ["O", 0.4693, 0.9323, 0.8151], ["O", 0.2936, 0.9103, 0.6947], ["O", 0.4559, 0.7668, 0.7502], ["O", 0.8267, 0.5424, 0.7984], ["Ti", 0.1174, 0.929, 0.7767], ["Ba", 0.8143, 0.3039, 0.7471], ["Ti", 0.5246, 0.4517, 0.729], ["O", 0.9148, 0.638, 0.8522], ["O", 0.4836, 0.9964, 0.6345], ["Ba", 0.6652, 0.8511, 0.7851], ["O", 0.1418, 0.6546, 0.9117], ["O", 0.5813, 0.4679, 0.6917], ["O", 0.1494, 0.319, 0.9641], ["Ti", 0.2175, 0.5123, 0.8216], ["O", 0.3473, 0.522, 0.7904], ["Ti", 0.4731, 0.8739, 0.8574], ["Ba", 0.9739, 0.1813, 0.8626], ["O", 0.2952, 0.6992, 0.8383], ["O", 0.7615, 0.1373, 0.7944], ["O", 0.6756, 0.3514, 0.9635], ["O", 0.2268, 0.6926, 0.7267], ["O", 0.648, 0.8158, 0.6335], ["Ti", 0.1768, 0.1631, 0.6525], ["O", 0.109, 0.0068, 0.6804], ["O", 0.9032, 0.8134, 0.7824], ["O", 0.9695, 0.9321, 0.8419], ["Ti", 0.1854, 0.1111, 0.7162], ["O", 0.3255, 0.1695, 0.633], ["O", 0.6863, 0.8147, 0.9645], ["O", 0.1802, 0.8495, 0.6339], ["O", 0.0237, 0.2002, 0.9176], ["O", 0.8271, 0.7829, 0.682], ["Ti", 0.6601, 0.6963, 0.8713], ["O", 0.2285, 0.2709, 0.6875], ["O", 0.6966, 0.6966, 0.8295], ["O", 0.6489, 0.4126, 0.7521], ["O", 0.2289, 0.1108, 0.7819], ["Ti", 0.2708, 0.7993, 0.8041], ["O", 0.5293, 0.7624, 0.8776], ["Ti", 0.4216, 0.1206, 0.7619], ["O", 0.8498, 0.2001, 0.6361], ["Ti", 0.6383, 0.1308, 0.8197], ["O", 0.0057, 0.4875, 0.9637], ["O", 0.3675, 0.4885, 0.7286], ["O", 0.541, 0.4981, 0.6338], ["O", 0.0135, 0.4265, 0.8278], ["O", 0.19, 0.6305, 0.7858], ["O", 0.1216, 0.4628, 0.6811], ["Ti", 0.9492, 0.2988, 0.938], ["Ti", 0.9712, 0.8196, 0.6611], ["O", 0.2942, 0.9163, 0.7694], ["O", 0.0317, 0.7051, 0.6804], ["O", 0.001, 0.4979, 0.6319], ["O", 0.0106, 0.0011, 0.9638], ["Ti", 0.6954, 0.4835, 0.6574], ["O", 0.8132, 0.4296, 0.6785], ["O", 0.3133, 0.173, 0.9645], ["O", 0.3299, 0.669, 0.9634], ["O", 0.5, 0.4957, 0.9638], ["O", 0.1614, 0.311, 0.6334], ["O", 0.7982, 0.8016, 0.8966], ["O", 0.6679, 0.0349, 0.8514], ["Ti", 0.7938, 0.6081, 0.7617], ["O", 0.1445, 0.8114, 0.9637], ["O", 0.5219, 0.1927, 0.7943], ["O", 0.4039, 0.9513, 0.8811], ["Ba", 0.4804, 0.3939, 0.8264], ["O", 0.1016, 0.4203, 0.7437], ["Ti", 0.8725, 0.4759, 0.8312], ["Ti", 0.1482, 0.1541, 0.9415], ["Ba", 0.6601, 0.9488, 0.925], ["O", 0.1107, 0.9214, 0.7347], ["O", 0.3803, 0.228, 0.7332], ["Ti", 0.1676, 0.6633, 0.9482], ["O", 0.9381, 0.6261, 0.7391], ["O", 0.9087, 0.2385, 0.6979], ["O", 0.5858, 0.5149, 0.8817], ["O", 0.5262, 0.061, 0.7378], ["O", 0.5018, 0.0044, 0.962], ["O", 0.215, 0.1079, 0.9104], ["O", 0.4776, 0.8385, 0.6871], ["Ba", 0.4946, 0.1873, 0.9247], ["Ti", 0.4138, 0.8708, 0.7214], ["O", 0.6631, 0.3387, 0.6325], ["Ti", 0.3388, 0.8603, 0.6565], ["Ti", 0.9383, 0.3758, 0.6631], ["O", 0.241, 0.3892, 0.8425]]}, "definitions": "The barrier for holes is the channel's valence edge less the insulator's, and that for electrons is the insulator's conduction edge less the channel's. By our own rule, the glass's valence edge passes over one filled level for every 20 anions, which in oxides usually puts it 0.2 to 0.7 eV under the highest, and with nitrogen can put it further. Its conduction edge passes over up to as many empty levels that are spread over fewer than ten atoms.", "run_times": ["r²SCAN and HSE06 on the channel's crystal (8 atoms): 8 s on 16 vCPUs (Intel Xeon).", "melt, quench and vibrations of the glass with PET-MAD, 6 runs (100 atoms): 985 to 2,118 s each on 4 vCPUs (AMD EPYC, Intel Xeon).", "r²SCAN relaxation of the glass in the DFT code, 6 runs (100 atoms): 268 to 1,033 s each on 16 vCPUs (Intel Xeon).", "levels of the glass in the DFT code, once with HSE06 and twice with dielectric-dependent PBE0, 6 runs (100 atoms): 433 to 923 s each on 16 vCPUs (Intel Xeon).", "melt and quench of the insulator on the channel with PET-MAD, 10 runs (272 atoms): 665 to 1,252 s each on 16 vCPUs (AMD EPYC, Intel Xeon).", "r²SCAN relaxation of the stack in the DFT code, 10 runs (368 atoms): 292 to 510 s each on 16 vCPUs (Intel Xeon)."]}